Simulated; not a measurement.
{"formula": "SrMg3Al2", "space_group": "C2/m", "property": "plasma frequency and Fermi velocity", "method": {"name": "r²SCAN", "program": "The DFT code and BoltzTraP2 26.3.1", "known_error": "In our tests on 28 metals, its plasma frequencies missed the measured ones by 13% in the median and were mostly too high, most of all in the magnets Fe and FeSn, at 1.7 and 2.6 times the measured."}, "notes": ["BoltzTraP2 interpolated the bands from 4129 irreducible k-points. The sums over the Fermi surface are at 300 K, without spin–orbit coupling. The plasma frequency is Drude's, unscreened. All electrons are taken to have one mean free path λ, which isn't calculated. Correlations that make electrons heavier are left out."], "values": {"plasma_frequency_eV": 3.76, "rms_fermi_velocity_1e5_m_per_s": 5.98, "resistivity_times_mean_free_path_1e-16_ohm_m2": 22.2, "lowest_plasma_frequency_eV": 2.83, "highest_plasma_frequency_eV": 4.43, "resistivity_times_mean_free_path_along_best_axis_1e-16_ohm_m2": 16.5, "resistivity_times_mean_free_path_along_worst_axis_1e-16_ohm_m2": 32.7}, "structure": {"cell": {"a": 16.724, "b": 4.631, "c": 8.763, "beta": 115.21}, "sites": [["Sr", "4i", 0.1506, 0, 0.0694], ["Mg", "4i", 0.0379, 0, 0.3634], ["Mg", "4i", 0.3177, 0, 0.5462], ["Mg", "4i", 0.4049, 0, 0.3113], ["Al", "4i", 0.1901, 0, 0.689], ["Al", "4i", 0.4795, 0, 0.8432]], "relaxed_in": "r²SCAN", "starting_structure": "a calculated one from the Alexandria database"}, "ground_state": {"method": "r²SCAN", "program": "dft", "energy_above_hull_meV_per_atom": 48, "magnetic_order": "none"}, "notes_on_the_results": {"notes": ["The plasma frequency is 4.43 eV along b, 3.86 at 7° from a and 2.83 at 7° from the normal to the ab plane, with a root mean square of 3.76. On their own k-mesh, these sums have 0.39 states per eV and atom at the Fermi level.", "The resistivity times λ is 16.5 × 10⁻¹⁶ Ω m² along b, 22.7 at 9° from a and 32.7 at 9° from the normal to the ab plane, with a harmonic mean of 22.2."]}, "run_times": {"this_property": ["r²SCAN single point with band energies, 10 runs (12 atoms, 144 k-points): from 9 s (bands at 214 k-points) to 48 s (bands at 2,065 k-points) on 16 vCPUs (AMD EPYC), summing to 3.7 min.", "BoltzTraP2, band interpolation and Boltzmann transport, 4 runs (12 atoms, 7 bands): from 4 s (86 irreducible k-points) to 10 s (1,403 irreducible k-points) on 4 vCPUs (AMD EPYC), summing to 24 s.", "BoltzTraP2, band interpolation and Boltzmann transport (12 atoms, 7 bands, 4,129 irreducible k-points): 79 s on 32 vCPUs (AMD EPYC).", "Together these used 1.7 vCPU-hours."]}}